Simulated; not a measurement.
{"formula": "CrW3S8", "space_group": "P-6m2", "property": "Bader charges", "method": {"name": "r²SCAN+rVV10, with Bader's analysis of the density", "program": "our DFT code", "known_error": "In our tests on over 100 crystals, our DFT code's and VASP's mean charges of an element differed by 0.01 e in the median, and by about 0.3 e at most, in perchlorates, where our DFT code's match a calculation with all the electrons."}, "notes": ["Sites are numbered by element in the order of the structure's list, and are given only where an element's atoms differ by 0.05 e or more.", "A Bader charge is not an oxidation state: in a salt it's usually smaller, and in an alloy it also counts how the atoms share the space.", "Our own script averages the atoms' charges, and gives any maximum of the density on a bond between two like atoms of a non-metal or metalloid to those atoms.", "Electrons between the atoms, as in an electride, count as an atom's unless the density has a maximum there.", "The values leave out spin–orbit coupling.", "The remaining notes are on the crystal's structure and ground state.", "r²SCAN+rVV10 can give a metal moments that are too large, or that the real one lacks, and can choose the wrong order."], "caution": "The crystal's structure or ground state is in some doubt; see the notes after the results.", "structure": {"cell": {"a": 3.165, "c": 24.793}, "sites": [["Cr", "1a", 0, 0, 0], ["W", "1d", "1/3", "2/3", 0.5], ["W", "2g", 0, 0, 0.2488], ["S", "2g", 0, 0, 0.437], ["S", "2h", "1/3", "2/3", 0.0582], ["S", "2i", "2/3", "1/3", 0.1857], ["S", "2i", "2/3", "1/3", 0.3118]], "relaxed_in": "r²SCAN+rVV10", "starting_structure": "a calculated one, made by putting other elements into a structure from the Materials Project or the Crystallography Open Database and relaxing it with the learned potential PET-OMat"}, "values": {"mean_charges_e": {"Cr": 1.3, "W": 1.45, "S": -0.71}, "charges_of_unlike_sites_e": {"S1": -0.72, "S2": -0.66, "S3": -0.72, "S4": -0.73}, "mean_basin_volumes_Å3": {"Cr": 9.0, "W": 12.6, "S": 21.0}}, "ground_state": {"method": "r²SCAN+rVV10", "program": "our DFT code", "energy_above_hull_meV_per_atom": 48, "magnetic_order": "antiferromagnetic"}, "notes_on_the_results": {"notes": ["The remaining notes are on the crystal's structure and ground state.", "A non-collinear magnetic order, of which none was calculated, is likely to be lower.", "In its magnetic order, a distortion shifts atoms by up to 0.01 Å, which is averaged out in the structure that is given.", "The ground state's bands, in r²SCAN+rVV10, touch or overlap only slightly, and that functional can close a real gap."]}, "run_times": {"this_property": ["Our DFT code, r²SCAN+rVV10 single point with Bader charges (48 atoms, 128 k-points, spin-polarised): 4.5 min on 16 vCPUs (AMD EPYC)."]}}